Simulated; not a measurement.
{"series": "Single impacts of H at 5 eV on Si(100)-(2×1), with one Br on each dimer atom, along the normal", "what_changes": "the aim", "about": "These values are gathered from the members' own records, and the series may have further members that aren't given here. A pair of members is compared in the methods that have both. The methods disagree on it if two put it in opposite orders, each by more than any stated margin, and it's otherwise too close to tell if one is within that margin. Signs are counted likewise. A percentage is null where the mean size is within the margin. Agreement between methods doesn't show that they're right.", "quantities": [{"quantity": "the share of its energy that the projectile takes away, in %", "methods_and_checks": ["Each value is from one trajectory of a neutral atom into a slab at rest, by Born–Oppenheimer dynamics in VASP in the functional that is named. It hasn't been checked against measurements. The periodic cells are small, which can change what leaves and the damage. Such cells were tested against much larger ones with Ar, on a learned potential. Where either cell lost an atom off its top, both lost as many in about 70%. The counts of broken bonds differed by 28% of their mean. Bonds are judged by distance."], "members": [{"member": "a point 0.1 Å from the highest Si atom", "note": "In r²SCAN: The H stays, and once relaxed lies 0.4 Å beneath the host's top, bonded to 2 Si (1.64 to 1.65 Å). Nothing leaves within 144 fs. Once relaxed, atoms of the slab that have moved by over 1 Å: none. The furthest move is 0.52 Å. Bonds between its remaining atoms that are broken: 1 Si–Si. New ones: none. Its own record lists a doubt.", "r²SCAN": 0.0}, {"member": "point 1 of an evenly scattered sequence", "note": "Nothing else leaves within 183 fs. No bond is left broken or new. Its own record lists a doubt."}]}, {"quantity": "the projectile's greatest depth beneath the host's highest atom, in Å", "methods_and_checks": ["Each value is from one trajectory of a neutral atom into a slab at rest, by Born–Oppenheimer dynamics in VASP in the functional that is named. It hasn't been checked against measurements."], "members": [{"member": "a point 0.1 Å from the highest Si atom", "note": "Its own record lists a doubt.", "r²SCAN": 3.38}, {"member": "point 1 of an evenly scattered sequence", "note": "Its own record lists a doubt.", "r²SCAN": 3.45}]}, {"quantity": "the greatest kinetic energy of any of the slab's atoms, in eV", "methods_and_checks": ["Each value is from one trajectory of a neutral atom into a slab at rest, by Born–Oppenheimer dynamics in VASP in the functional that is named. It hasn't been checked against measurements."], "members": [{"member": "a point 0.1 Å from the highest Si atom", "note": "Its own record lists a doubt.", "r²SCAN": 0.34}, {"member": "point 1 of an evenly scattered sequence", "note": "Its own record lists a doubt.", "r²SCAN": 0.53}]}, {"quantity": "the potential energy at the step with the greatest force on the projectile, in eV", "methods_and_checks": ["Single points in VASP on structures from one r²SCAN trajectory for each member, counted from the slab at rest and the projectile far away. All the methods share those structures, and what an impact leaves is partly chance, so their agreement doesn't make a jump between members a trend. No such energy has been checked against a measurement."], "members": [{"member": "a point 0.1 Å from the highest Si atom", "note": "Its own record lists a doubt.", "r²SCAN": 4.04, "r²SCAN+rVV10": 3.99, "PBEsol": 3.69, "RPBE": 4.13}, {"member": "point 1 of an evenly scattered sequence", "note": "Its own record lists a doubt.", "r²SCAN": 4.24, "r²SCAN+rVV10": 4.2, "PBEsol": 4.02, "RPBE": 4.45}], "agreement": {"margin": 0.2, "all methods": {"on_each_member's_sign": {"agree": 2, "disagree": 0}, "on_each_pair's_order": {"agree": 0, "disagree": 0, "too_close_to_tell": 1}}, "r²SCAN+rVV10 against r²SCAN": {"on_each_member's_sign": {"agree": 2, "disagree": 0}, "on_each_pair's_order": {"agree": 0, "disagree": 0, "too_close_to_tell": 1}, "mean_difference": -0.045, "mean_absolute_difference_as_percent_of_the_mean_size": 1.1, "mean_absolute_difference_in_changes_between_members_as_percent_of_their_mean_size": 5.0}, "PBEsol against r²SCAN": {"on_each_member's_sign": {"agree": 2, "disagree": 0}, "on_each_pair's_order": {"agree": 0, "disagree": 0, "too_close_to_tell": 1}, "mean_difference": -0.285, "mean_absolute_difference_as_percent_of_the_mean_size": 6.9, "mean_absolute_difference_in_changes_between_members_as_percent_of_their_mean_size": 65.0}, "RPBE against r²SCAN": {"on_each_member's_sign": {"agree": 2, "disagree": 0}, "on_each_pair's_order": {"agree": 0, "disagree": 0, "too_close_to_tell": 1}, "mean_difference": 0.15, "mean_absolute_difference_as_percent_of_the_mean_size": 3.6, "mean_absolute_difference_in_changes_between_members_as_percent_of_their_mean_size": 60.0}}}]}